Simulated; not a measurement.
{"formula": "KMgF3", "space_group": "Pm-3m", "property": "relaxed structure and ground state", "method": {"name": "PBE", "program": "dft", "in_general": "The crystal is relaxed with density functional theory in a plane-wave PAW code, using PBE, a GGA functional, with spin. DFT starts from a learned potential's guess (PET-MAD or PET-OMat) where that lies near the starting structure, and from the starting structure too where the guess goes far. A few collinear magnetic orders are tried wherever a moment survives, and the relaxation keeps the starting symmetry unless such an order lowers it. All this is at 0 K, for perfectly ordered crystals, without zero-point energy, spin–orbit coupling, a Hubbard U or long-range dispersion forces."}, "structure": {"cell": {"a": 4.054}, "sites": [["K", "1a", 0, 0, 0], ["Mg", "1b", 0.5, 0.5, 0.5], ["F", "3c", 0, 0.5, 0.5]], "relaxed_in": "PBE", "starting_structure": "a measured one from the Crystallography Open Database", "before_relaxation": {"space_group": "Pm-3m", "cell": {"a": 3.99}, "sites": [["K", "1a", 0, 0, 0], ["Mg", "1b", 0.5, 0.5, 0.5], ["F", "3c", 0, 0.5, 0.5]]}}, "values": {"volume_Å3_per_atom": 13.33, "density_g_per_cm3": 3.0, "formation_energy_eV_per_atom": -3.272, "band_gap_eV": 6.96, "least_direct_gap_eV": 7.28, "magnetic_order": "none"}, "measured": ["Measured at an unlisted temperature: a = 3.990 Å (Chakhmouradian et al., Physics and Chemistry of Minerals, 2001; COD 9006966). The relaxed volume is 4.9% larger."], "notes_on_the_results": {"notes": ["Relaxed KMgF₃: space group Pm-3m, 5 atoms in the primitive cell, 13.33 Å³ per atom, 3.00 g/cm³", "Neighbours: K has 12 F at 2.87 Å [KF₁₂ cuboctahedron]. Mg has 6 F at 2.03 Å [MgF₆ octahedron]. F has 2 Mg at 2.03 Å (180° apart) and 4 K at 2.87 Å. The shortest K–Mg distance is 3.51 Å.", "Formation energy: −3.272 eV per atom, from bcc K (space group Im-3m), hcp Mg (space group P6_3/mmc) and F₂ molecules.", "Magnetism: no moments survive from a start with parallel spins.", "Band gap (PBE): 6.96 eV, indirect, from R to Γ. The least direct gap is 7.28 eV, at Γ."]}, "run_times": {"this_calculation": ["PBE single point, 2 runs (5 atoms): 1 s (128 k-points, spin-polarised) and 3 s (9×9×9 k-mesh) on 4 vCPUs (Intel Xeon).", "PBE relaxation (5 atoms, 128 k-points, 5 steps): 2 s on 4 vCPUs (Intel Xeon).", "PBE single point with band energies, 2 runs (5 atoms, 128 k-points): 1 s (bands at 49 k-points) and 1 s (bands at 4 k-points) on 4 vCPUs (Intel Xeon).", "Together these used 32 vCPU-seconds."]}}